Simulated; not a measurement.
{"formula": "Y6C3SeS2", "space_group": "C2/m", "property": "effective masses", "method": {"name": "r²SCAN without spin–orbit coupling or phonons, as the bare bands' conductivity masses, averaged over each edge's carriers at 300 K", "program": "The DFT code and BoltzTraP2 26.3.1"}, "notes": ["A carrier's mass is the harmonic mean over directions.", "The distance to the next band is the least at one k-point, among the states within 0.1 eV of the edge.", "Coordinates of k are in the reciprocal axes of the conventional cell."], "caution": "Some of these results are doubtful; see the notes after them.", "values": {"electron_mass_mₑ": 0.19, "electron_masses_by_direction_mₑ": {"at 18° from [10−1]": 0.24, "across that direction": 0.18}, "electron_density_of_states_mass_mₑ": 0.58, "effective_density_of_conduction_states_at_300_K_per_cm3": 1.1e+19, "conduction_bottom_at": "zone-boundary point k = (1, 0, 0)", "distance_to_the_next_conduction_band_eV": 0.84, "hole_mass_mₑ": 0.46, "hole_masses_by_direction_mₑ": {"along b": 0.43, "at 8° from c": 0.45, "at 8° from the normal to the bc plane": 0.52}, "hole_density_of_states_mass_mₑ": 0.65, "effective_density_of_valence_states_at_300_K_per_cm3": 1.3e+19, "valence_top_at": "Γ", "distance_to_the_next_valence_band_eV": 0.0}, "structure": {"cell": {"a": 16.783, "b": 3.737, "c": 7.743, "beta": 106.1}, "sites": [["Y", "4i", 0.1588, 0, 0.1048], ["Y", "4i", 0.1773, 0, 0.5625], ["Y", "4i", 0.4907, 0, 0.777], ["C", "2a", 0, 0, 0], ["C", "4i", 0.3325, 0, 0.6681], ["Se", "2c", 0, 0, 0.5], ["S", "4i", 0.3332, 0, 0.1664]], "relaxed_in": "r²SCAN", "starting_structure": "a calculated one from the Alexandria database"}, "ground_state": {"method": "r²SCAN", "program": "dft", "energy_above_hull_meV_per_atom": 5, "magnetic_order": "none"}, "notes_on_the_results": {"notes": ["The gap of these bands, 0.12 eV, is well under HSE06's with spin–orbit coupling, 0.38, so a light band's mass is probably too light.", "The remaining notes are on the crystal's structure and ground state.", "In r²SCAN, a gap as narrow as this crystal's is often half the real one, or less."], "on_the_method": {"known_error": "These bands' gap is far from HSE06's, which our tests don't cover, and a light band's mass can then be off by a factor of two or more."}}, "run_times": {"this_property": ["r²SCAN single point with band energies, 5 runs (12 atoms, 96 k-points): from 5 s (bands at 69 k-points) to 20 s (bands at 320 k-points) on 16 vCPUs (AMD EPYC), summing to 75 s.", "BoltzTraP2, band interpolation and Boltzmann transport (12 atoms, 7 bands, 575 irreducible k-points): 6 s on 4 vCPUs (AMD EPYC).", "Together these used 20 vCPU-minutes."]}}